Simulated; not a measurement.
{"formula": "SrCa2PuTe4", "space_group": "P2/m", "property": "magnetic ground state among collinear orders", "method": {"name": "r²SCAN+rVV10", "program": "dft", "known_error": "On compounds of Ce, Yb and the actinides in our tests, it told rightly whether a magnet has a net moment or is an antiferromagnet in 29 of 41, and gave moments to 30 of 43 that have no magnetic order."}, "notes": ["The moments are spins alone, and a site's is that within a sphere whose radius is about 0.4 of its atom's shortest bond.", "A label such as Te1 counts that element's sites, in the structure's order.", "The values with spin–orbit coupling rest on a further run, with no atom moved and the spins started along c. All the others leave it out. A small change in an actinide's spin doesn't show that the coupling matters little.", "The polarisation is averaged over about 0.1 eV.", "A partly filled 5f shell has several states in r²SCAN, and a calculation can end in one that is up to 0.1 eV per atom above the lowest, with another gap and another ranking of the magnetic orders. In our tests, r²SCAN's volumes for metals with moments on plutonium ran from 6% too small to 10% too large.", "The moments on plutonium are the spins alone, without the orbital moment, which opposes the spin and is usually as large or larger. The real moments on plutonium, and their order, may be quite different, and in many such metals they vanish. With five 5f electrons plutonium's real moment is about 1 μB at most, and with six it is zero, so a larger spin here doesn't mean a larger real moment.", "r²SCAN+rVV10 can give a metal moments that are too large, or that the real one lacks, and can choose the wrong order."], "caution": "Some of these results are doubtful; see the notes after them.", "values": {"magnetic_order": "ferromagnetic", "kind_of_order_is_decided_in_this_method": false, "net_moment_μB_per_formula_unit": 5.94, "magnetisation_T": 0.26, "site_moments_μB": {"Pu": 5.44, "Te1": -0.03}, "spin_polarisation_at_fermi_level_percent": 70, "with_spin_orbit": {"sizes_of_spin_moments_μB": {"Pu": 5.25}, "net_spin_moment_μB_per_formula_unit": 5.75}, "without_it_on_the_same_k_points": {"sizes_of_spin_moments_μB": {"Pu": 5.45}, "net_spin_moment_μB_per_formula_unit": 5.93}, "list_of_orders": [{"order": "spins opposed in none of the Pu–Pu pairs at 4.53 Å and 1/4 at 7.89 Å", "energy_meV_per_magnetic_atom": -2.2}, {"order": "parallel spins", "energy_meV_per_magnetic_atom": 0}, {"order": "spins opposed in none of the Pu–Pu pairs at 4.53 Å and all at 7.89 Å", "energy_meV_per_magnetic_atom": 9.1}, {"order": "spins opposed in none of the Pu–Pu pairs at 4.53 Å and half at 7.89 Å", "energy_meV_per_magnetic_atom": 10.0}, {"order": "spins opposed in all of the Pu–Pu pairs at 4.53 Å and half at 7.89 Å", "energy_meV_per_magnetic_atom": 70}]}, "structure": {"cell": {"a": 7.883, "b": 4.527, "c": 7.898, "beta": 109.44}, "sites": [["Sr", "1a", 0, 0, 0], ["Ca", "1e", 0.5, 0.5, 0], ["Ca", "1g", 0.5, 0, 0.5], ["Pu", "1f", 0, 0.5, 0.5], ["Te", "2m", 0.2559, 0, 0.7475], ["Te", "2n", 0.2603, 0.5, 0.2573]], "relaxed_in": "r²SCAN+rVV10", "starting_structure": "a calculated one from the Alexandria database"}, "ground_state": {"method": "r²SCAN+rVV10", "program": "dft", "energy_above_hull_meV_per_atom": 32}, "notes_on_the_results": {"notes": ["By their coarse meshes of k-points, the list's energies can be several meV off.", "The magnetic order is undecided, since the lowest states are too close to rank with confidence. One of them has opposed spins and no net moment, and the values are for another.", "This is the lowest state found from nine collinear starts. The list's distances and energies, per Pu, are from rougher runs with fewer k-points, on the structure relaxed from parallel spins. With the full k-points, and relaxed only where that promised a gain, the best other state lies 0.9 meV per Pu higher. The list leaves out further states, from +19.1 up.", "It isn't a half-metal: the minority spin has a gap of 1.90 eV, but the Fermi level lies 0.16 eV above it. DFT can miss strong correlation in the 5f bands of plutonium, so the real states at the Fermi level may be quite different.", "Spin–orbit coupling takes the ground state's density of states at the Fermi level from 0.26 to 0.48 per eV per atom."]}}